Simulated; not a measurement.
{"formula": "Rb2LiAg3F12", "space_group": "R-3", "property": "spin–orbit splittings at the band edges", "method": {"name": "r²SCAN with spin–orbit coupling", "program": "dft", "known_error": "In our tests on 11 semiconductors with no atom heavier than tellurium, r²SCAN's split-off energies were typically 5% under the measured ones (in Carrier and Wei, arXiv:cond-mat/0403409), while its gaps are usually too narrow, and its spin splittings have had only one test against measurement (Sakano et al., arXiv:1205.3005)."}, "notes": ["The bands, and so the gap, were made self-consistent with spin–orbit coupling, with no atom moved.", "The crystal has an inversion, which with time reversal keeps every level twofold, so no band's spins are split.", "Coordinates of k are in the reciprocal axes of the conventional cell.", "The remaining notes are on the crystal's structure and ground state.", "In our tests on oxides and fluorides of Cu or Ag that is beyond divalent, the gap in r²SCAN was typically 45 to 65% narrower than HSE06's, which may itself be too wide."], "values": {"r²SCAN_gap_without_the_coupling_eV": 2.04, "r²SCAN_gap_with_the_coupling_eV": 2.03, "valence_top_at": "Γ", "conduction_bottom_at": "zone-boundary point k = (0, 0.5, 1)", "valence_spin_splitting_meV": 0, "valence_spin_splitting_coefficient_α_eV_Å": 0, "conduction_spin_splitting_meV": 0, "conduction_spin_splitting_coefficient_α_eV_Å": 0}, "structure": {"cell": {"a": 7.619, "c": 16.431}, "sites": [["Rb", "6c", 0, 0, 0.3691], ["Li", "3a", 0, 0, 0], ["Ag", "9d", 0.5, 0, 0.5], ["F", "18f", -0.0036, 0.2122, 0.9275], ["F", "18f", 0.068, 0.5956, 0.9]], "relaxed_in": "r²SCAN", "starting_structure": "a guess, made by putting other elements into another crystal's structure, and relaxing or resizing it with learned potentials"}, "ground_state": {"method": "r²SCAN", "program": "dft", "energy_above_hull_meV_per_atom": 0, "magnetic_order": "none"}, "notes_on_the_results": {"notes": ["Without the coupling, the valence edge at Γ has three levels within 69 meV. With it, the second pair of levels there lies 62 meV lower than the first, and the third 70 meV lower. The closest fit to one threefold level has a split-off energy of 12 meV. That doesn't count as a value, since unrelated levels can fit so small an energy by chance.", "Without the coupling, the conduction edge at the zone-boundary point k = (0, 0.5, 1) has three levels within 133 meV. With it, the second pair of levels there lies 97 meV higher than the first, and the third 133 meV higher. The closest fit to one threefold level has a split-off energy of 2.4 meV. That doesn't count as a value, since unrelated levels can fit so small an energy by chance."]}, "run_times": {"this_property": ["r²SCAN+SOC single point with band energies (18 atoms, 50 k-points, with a search for the band edges over many further k-points): 15 s on 16 vCPUs (Intel Xeon)."]}}